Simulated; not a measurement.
{"fragment": "SiBr2Cl", "formula": "SiBr2Cl", "face": "HfSi(210)", "about": "Part of a network of reactions for the thermal atomic layer deposition of HfSi on itself. The slab was cut from the crystal at rev-vdW-DF2's lattice (a = 6.878, b = 3.778, c = 5.234 Å), and is 6.0 Å thick, with its lowest 42% of atoms held and Si outermost. In rev-vdW-DF2 it had the lowest surface energy of 39 endings of 9 low-index faces that aren't polar, each in its smallest cell, at chemical potentials midway between those of the film's equilibria with its two neighbouring solids. In rev-vdW-DF2's tests of this slab with Cl, CO and an adatom, a finer k-mesh than the energies' moved an energy of adsorption by up to 0.004 eV (0.2%), a wider cell (where the site was the same) by 0.009 eV (0.5%), and more held layers by 0.07 eV (4.1%), where the percentages are of those energies' mean size.", "method": "Plane-wave PAW DFT. rev-vdW-DF2 made the structures and vibrations, from starts that learned potentials proposed, and r²SCAN+rVV10, optB88-vdW and RPBE are single points on those structures. optB88-vdW is close kin to rev-vdW-DF2, so their agreement shows little, and RPBE has no dispersion, so it binds large fragments too weakly. A star marks what is adsorbed. Each fragment is alone in its cell on a clean face, where a film that grows is crowded and rough. Energies are electronic, with no zero-point energy unless they say so. The slab is Hf24Si24, with its lowest 20 atoms held, in a cell of 1.07 nm² by 22.5 Å, with a dipole correction. Its k-mesh is 2×2 shifted for structures and 3×3 for energies, which are extrapolated from a Gaussian smearing of 0.2 eV. Each energy had a search for lower electronic states. rev-vdW-DF2's also tested for a magnet, and the other methods have spin only where it found one. Free molecules and solids were relaxed in rev-vdW-DF2 too, in cells and meshes of their own, and each method has one cutoff for them and the slab. Atoms count as bonded within 1.22 times the sum of their covalent radii plus 0.1 Å, and hollows of different stacking aren't told apart. Wavenumbers are with the slab held still, so by the reduced mass the stretch of a bond to one of its atoms is too low, by up to about half where that atom is much the lighter.", "search": "The learned potential PET-MAD relaxed 112 starts, which were made by docking it at random sites. It then tried 64 changes to the lowest. Another learned potential relaxed 144 more starts. DFT relaxed 5 of the proposed structures.", "known_errors": ["Against 9 binding energies of H, O and small molecules on Ru, Rh and Ir, derived from measurements, the mean absolute error was 0.33 eV (29% of the mean size) in rev-vdW-DF2, 0.49 (43%) in r²SCAN+rVV10, 0.33 (29%) in optB88-vdW and 0.29 (25%) in RPBE. In rev-vdW-DF2, all of them were too strong. RPBE's error is mostly that of NH₃ and two alkanes, which it binds too weakly or not at all. In rev-vdW-DF2, 7 differences between them of over 0.2 eV (0.61 on average) were 25% off, and 100% had the right sign. So rev-vdW-DF2 missed our pass mark (0.2 eV and 25%, with differences under 50% off and 85% right in sign). Trends between faces are barely tested. No measured case had a halogen, a precursor or a large ligand, or was on Mo or a compound.", "A random 75 early fragments were searched again, about three times as hard and from another seed. In rev-vdW-DF2 that found a state over 0.1 eV lower (3% of a mean formation energy) in 6 of them, by at most 0.8 eV. The larger ones among them had had about 50 to 65 starts on PET-MAD, where later ones have 112."], "first_starts_that_became_something_else_on_PET-MAD": {"SiBrCl* + Br*": 32, "SiBr2* + Cl*": 5, "2 Br* + Cl* + Si*": 4, "SiCl* + 2 Br*": 3, "others": 3}, "formation_energy_eV": {"reaction": "HCl(g) + SiH4(g) + 2 HBr(g) → SiBr2Cl* + 3.5 H2(g)", "rev-vdW-DF2": -4.49, "r²SCAN+rVV10": -4.51, "optB88-vdW": -4.6, "RPBE": -3.13, "range": "1.47 eV, 35% of their mean size (0.11 eV without RPBE)", "signs": "agree"}, "in_rev-vdW-DF2": {"bonded": "Si to 1 Hf; Br to 1 Hf (×2)", "bonds_to_the_slab_Å": {"Si2–Hf(s)": [2.63], "Br3–Hf(s)": [2.79], "Br4–Hf(s)": [2.76]}, "own_bonds_Å": {"Cl1–Si2": 2.1, "Si2–Br3": 2.5, "Si2–Br4": 2.5}, "bader_charge_e": -0.79, "bader_charges_e": {"Cl1": -0.73, "Si2": 1.09, "Br3": -0.57, "Br4": -0.58}, "work_function_eV": {"clean": 4.4, "with_it": 4.88}, "d_band_centre_of_the_bonded_atoms_when_clean_eV": 1.4, "largest_move_of_a_slab_atom_Å": 0.18, "wavenumbers_cm-1": "44 44 52 80 101 109 120 125 153 219 276 485", "poses_and_their_eV_above_it_on_the_structures_mesh": [["Si to 1 Hf; Br to 1 Hf (×2)", 0.0], ["Cl to 1 Hf; Si to 1 Hf; Br to 1 Hf", 0.07], ["Si to 1 Hf; Br to 1 Hf (×2)", 0.23]], "structure_Å": "Cl1 0.00 0.00 3.39; Si2 -1.07 -0.66 1.71; Br3 -1.47 -3.03 2.42; Br4 -3.33 0.15 2.38; Hf(s) -0.58 -0.43 -0.86; Hf(s) -1.22 -3.69 -0.28; Hf(s) -3.58 0.91 -0.26"}, "doubts": ["Some of these results are doubtful; see the notes after them."], "notes_on_the_results": {"doubts": ["In DFT 1 of its 5 starts didn't stay whole, and the lowest of those became SiBr2* + Cl*, so this minimum may be a high and short-lived one, whose energy is no guide to how strongly the face binds it."]}, "run_times": ["a search for a fragment's poses with the learned potential PET-MAD (52 atoms): 287 s on 16 vCPUs (AMD EPYC).", "relaxations with a learned potential, and not DFT (52 atoms): 18 s on one shared H100.", "rev-vdW-DF2 relaxation of a slab, 6 runs (48 to 52 atoms): 54 to 122 s each on 16 vCPUs (AMD EPYC, Intel Xeon).", "rev-vdW-DF2 single point on a slab, with a search for lower electronic states, 4 runs (48 to 52 atoms): 25 to 387 s each on 16 vCPUs (AMD EPYC, Intel Xeon).", "r²SCAN+rVV10 single point on a slab, with a search for lower electronic states, 2 runs (48 to 52 atoms): 90 to 125 s each on 16 vCPUs (AMD EPYC, Intel Xeon).", "optB88-vdW single point on a slab, with a search for lower electronic states, 2 runs (48 to 52 atoms): 50 to 54 s each on 16 vCPUs (AMD EPYC, Intel Xeon).", "RPBE single point on a slab, with a search for lower electronic states, 2 runs (48 to 52 atoms): 24 to 30 s each on 16 vCPUs (AMD EPYC).", "rev-vdW-DF2 force constants of an adsorbate by finite differences in the DFT code (52 atoms): 289 s on 16 vCPUs (Intel Xeon)."]}